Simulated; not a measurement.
{"formula": "Ba2ZnS2F2", "space_group": "P-4m2", "property": "electric field gradients and quadrupole couplings", "method": {"name": "r²SCAN", "program": "dft", "known_error": "In our tests on 74 crystals, 83 quadrupole couplings of various elements lay typically 10% from the measured ones, and within 25% four times in five, though small ones can be far off."}, "notes": ["The gradients are for atoms at rest. Vzz is the tensor's principal value of largest size. A coupling is the size of eQVzz/h, for the isotope's tabulated quadrupole moment Q (Stone, IAEA, INDC(NDS)-0833, 2021). A site's number counts its element's sites in the structure's order.", "The remaining notes are on the crystal's structure and ground state.", "The gap in r²SCAN is typically 20 to 30% too narrow, by our tests."], "caution": "Some of these results are doubtful; see the notes after them.", "values": {"sites": {"Ba": {"Vzz_1e21_V_per_m2": 2.97, "asymmetry": 0.45, "isotope": "137Ba", "quadrupole_coupling_size_MHz": 17.0, "highest_NQR_line_MHz": 8.76}, "Zn": {"Vzz_1e21_V_per_m2": 2.62, "asymmetry": 0.0, "Vzz_axis": "along c", "isotope": "67Zn", "quadrupole_coupling_size_MHz": 7.72, "highest_NQR_line_MHz": 2.32}, "S": {"Vzz_1e21_V_per_m2": 9.29, "asymmetry": 0.98, "isotope": "33S", "quadrupole_coupling_size_MHz": 15.6, "highest_NQR_line_MHz": 8.95}, "F1": {"Vzz_1e21_V_per_m2": 1.27, "asymmetry": 0.0}, "F2": {"Vzz_1e21_V_per_m2": 1.6, "asymmetry": 0.0}}}, "structure": {"cell": {"a": 4.097, "c": 9.028}, "sites": [["Ba", "2g", 0, 0.5, 0.3204], ["Zn", "1a", 0, 0, 0], ["S", "2g", 0, 0.5, 0.8559], ["F", "1c", 0.5, 0.5, 0.5], ["F", "1d", 0, 0, 0.5]], "relaxed_in": "r²SCAN", "starting_structure": "a calculated one from the Open Quantum Materials Database"}, "ground_state": {"method": "r²SCAN", "program": "dft", "energy_above_hull_meV_per_atom": 52, "magnetic_order": "none"}, "notes_on_the_results": {"notes": ["Where the asymmetry is near 1, Vzz's sign and axis say little."]}, "run_times": {"this_property": ["r²SCAN single point with electric field gradients (7 atoms, 256 k-points): 13 s on 4 vCPUs (AMD EPYC)."]}}